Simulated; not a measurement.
{"formula": "Bi3AlSe6", "space_group": "Cmc2_1", "property": "band gap", "method": {"name": "HSE06, without phonons or spin–orbit coupling, but for the values that name the coupling", "program": "dft", "known_error": "In our tests on 56 compounds of Tl, Pb or Bi, HSE06 without spin–orbit coupling missed the measured gap by 0.5 eV on average, and was usually too wide."}, "notes": ["The change that spin–orbit coupling makes to the gap is from HSE06 made self-consistent with it.", "HSE06's band edges weren't searched for again with the coupling, so its gap with that may really be narrower.", "In our tests on 16 gaps under 4 eV, HSE06 with the coupling was 0.2 eV narrower than measured on average, and it can be 1 eV narrower in an ionic crystal.", "Coordinates of k are in the reciprocal axes of the conventional cell."], "caution": "The crystal's structure or ground state is in some doubt; see the notes after the results.", "structure": {"cell": {"a": 11.452, "b": 14.166, "c": 6.831}, "sites": [["Bi", "4a", 0, 0.1013, 0], ["Bi", "8b", 0.1845, 0.3983, 0.0919], ["Al", "4a", 0, 0.3009, 0.6327], ["Se", "4a", 0, 0.2792, 0.2896], ["Se", "4a", 0, 0.4555, 0.7748], ["Se", "8b", 0.1622, 0.0309, 0.2984], ["Se", "8b", 0.165, 0.234, 0.8008]], "relaxed_in": "r²SCAN+rVV10", "starting_structure": "a calculated one from the Alexandria database"}, "values": {"band_gap_eV": 1.48, "gap_type": "indirect", "valence_top_at": "zone-boundary point k = (0, 1, 0)", "conduction_bottom_at": "zone-boundary point k = (0, 0, 0.5)", "least_direct_gap_eV": 1.7, "least_direct_gap_at": "zone-boundary point k = (0, 1, 0)", "band_gap_with_spin_orbit_eV": 1.14, "least_direct_gap_with_spin_orbit_eV": 1.23}, "ground_state": {"method": "r²SCAN+rVV10", "program": "dft", "energy_above_hull_meV_per_atom": 59, "band_gap_eV": 1.19, "band_gap_with_spin_orbit_eV": 0.92, "magnetic_order": "none"}, "notes_on_the_results": {"notes": ["The remaining notes are on the crystal's structure and ground state.", "The ground state's band edges weren't searched for again with spin–orbit coupling, so its gap with that may be too wide."]}, "run_times": {"this_property": ["HSE06 single point with band energies (20 atoms, 36 k-points, bands at 6 k-points): 64 s on 32 vCPUs (AMD EPYC).", "HSE06 single point with band energies (20 atoms, 8 k-points, bands at 1 k-point): 33 s on 16 vCPUs (AMD EPYC).", "HSE06+SOC single point with band energies (20 atoms, 8 k-points, bands at 1 k-point): 2.1 min on 32 vCPUs (AMD EPYC).", "Together these used 1.8 vCPU-hours."]}}